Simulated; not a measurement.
{"formula": "HgSO4", "space_group": "Pmn2_1", "property": "Seebeck coefficient against doping and temperature", "of": {"carriers": "electrons"}, "method": {"name": "Boltzmann equation at a constant relaxation time, on HSE06's bands with spin–orbit coupling, as our own script fitted them to its levels and r²SCAN's", "program": "The DFT code and BoltzTraP2 26.3.1", "known_error": "In our only tests with gaps over 1 eV in r²SCAN, on three oxides and TiCoSb, whose gaps reach 2.2 eV, it fell short of all 14 measured coefficients, typically by a third."}, "notes": ["BoltzTraP2 interpolated the bands from 419 k-points that symmetry leaves distinct, and misses further points near the edges by about 2 meV.", "Each mass is that of one parabolic band with as many electrons and the same conductivity or Seebeck coefficient.", "The values without an axis are for grains of all orientations side by side.", "While one sign of carrier conducts, the coefficient depends on how the relaxation time changes with energy, and not on its length. The second set of values has scattering in proportion to the density of states, which in doped crystals missed measurements by more, nearly always falling short, and sometimes had the wrong sign.", "The highest power factor is sought among the dopings of 10¹⁷ to 10²¹ per cm³ that give the coefficient the carriers' own sign, and leave the Fermi level within 0.5 eV of the gap.", "Doping only moves the Fermi level in the static crystal's bands, which is crude at 10²¹ per cm³. Phonon drag and polarons are left out, and whether the crystal can be so doped or so heated isn't calculated.", "The remaining notes are on the crystal's structure and ground state.", "The gap in r²SCAN is typically 20 to 30% too narrow, by our tests."], "caution": "Some of these results are doubtful; see the notes after them.", "values": {"net_doping_per_cm3": [1e+18, 1e+19, 1e+20, 1e+21], "seebeck_coefficient_microvolt_per_K": {"300 K": [-375, -187, -56, null], "600 K": [-465, -271, -105, null], "900 K": [-519, -323, -144, null]}, "seebeck_coefficient_with_scattering_by_density_of_states_microvolt_per_K": {"300 K": [-325, -146, -34, null], "600 K": [-415, -223, -69, null], "900 K": [-467, -272, -100, null]}, "seebeck_coefficient_by_axis_microvolt_per_K": {"a": {"300 K": [-375, -187, -56, null], "600 K": [-466, -271, -106, null], "900 K": [-520, -324, -145, null]}, "b": {"300 K": [-375, -187, -56, null], "600 K": [-465, -270, -104, null], "900 K": [-518, -322, -143, null]}, "c": {"300 K": [-375, -187, -56, null], "600 K": [-465, -270, -104, null], "900 K": [-518, -322, -143, null]}}, "conductivity_over_relaxation_time_1e18_per_ohm_m_s": {"300 K": [0.071, 0.7, 6.6, null], "600 K": [0.068, 0.68, 6.5, null], "900 K": [0.066, 0.66, 6.3, null]}, "conductivity_over_relaxation_time_by_axis_1e18_per_ohm_m_s": {"a": {"300 K": [0.09, 0.89, 8.4, null], "600 K": [0.087, 0.87, 8.3, null], "900 K": [0.085, 0.84, 8.1, null]}, "b": {"300 K": [0.06, 0.6, 5.6, null], "600 K": [0.058, 0.58, 5.5, null], "900 K": [0.056, 0.56, 5.3, null]}, "c": {"300 K": [0.062, 0.61, 5.7, null], "600 K": [0.06, 0.59, 5.6, null], "900 K": [0.057, 0.57, 5.5, null]}}, "fermi_level_above_the_conduction_band_bottom_eV": {"300 K": [-0.05, 0.03, 0.19, null], "600 K": [-0.15, -0.02, 0.17, null], "900 K": [-0.27, -0.09, 0.15, null]}, "conductivity_mass_in_electron_masses": {"300 K": [0.4, 0.4, 0.43, null], "600 K": [0.41, 0.41, 0.44, null], "900 K": [0.43, 0.43, 0.45, null]}, "seebeck_mass_in_electron_masses": {"300 K": [0.4, 0.4, 0.41, null], "600 K": [0.4, 0.4, 0.41, null], "900 K": [0.41, 0.41, 0.41, null]}, "highest_power_factor_over_relaxation_time_1e10_W_per_m_K2_s": {"300 K": 2.6, "600 K": 7.3, "900 K": 13}, "doping_at_that_power_factor_per_cm3": {"300 K": 2e+19, "600 K": 6e+19, "900 K": 1e+20}, "seebeck_coefficient_at_that_power_factor_microvolt_per_K": {"300 K": -130, "600 K": -135, "900 K": -136}, "gap_of_these_bands_eV": 3.13}, "structure": {"cell": {"a": 6.627, "b": 4.797, "c": 4.849}, "sites": [["Hg", "2a", 0, 0.1758, 0], ["S", "2a", 0, 0.6768, 0.4889], ["O", "2a", 0, 0.3734, 0.4345], ["O", "2a", 0, 0.7145, 0.7909], ["O", "4b", 0.1775, 0.8139, 0.3566]], "relaxed_in": "r²SCAN", "starting_structure": "a measured one from the Crystallography Open Database"}, "ground_state": {"method": "r²SCAN", "program": "dft", "energy_above_hull_meV_per_atom": 0, "magnetic_order": "none"}, "notes_on_the_results": {"notes": ["The bands are r²SCAN's, corrected by a fit to HSE06's own levels at 49 k-points. Near the edges the fit misses a point that is left out of it by about 3 meV, on average.", "The bands have a gap of 3.13 eV, against a gap of 1.93 eV in r²SCAN with spin–orbit coupling.", "Within 0.3 eV of their bottom, the conduction bands have minima at Γ (one valley).", "A null Seebeck coefficient at one doping is where the Fermi level would lie over 0.5 eV beyond the gap, which wasn't calculated."]}, "run_times": {"this_property": ["r²SCAN+SOC single point with band energies, 7 runs (12 atoms, 72 k-points): from 11 s (bands at 9 k-points) to 46 s (bands at 104 k-points) on 16 vCPUs (Intel Xeon), summing to 3.0 min.", "Gaussian-process model of a hybrid's correction to the bands, 3 runs: 4 to 6 s each on 4 vCPUs (Intel Xeon), summing to 14 s.", "HSE06+SOC single point with band energies, 2 runs (12 atoms, 24 k-points, light settings): 82 s (bands at 17 k-points) and 2.6 min (bands at 22 k-points) on 16 vCPUs.", "BoltzTraP2, band interpolation and Boltzmann transport (12 atoms, 16 bands, 419 irreducible k-points): 7 s on 4 vCPUs (Intel Xeon).", "BoltzTraP2, band interpolation and search for valleys (12 atoms, 16 bands, 419 irreducible k-points): 3 s on 4 vCPUs (Intel Xeon).", "Together these used 1.9 vCPU-hours."]}}